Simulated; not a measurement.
{"formula": "CsTa(AsO4)2", "space_group": "C2/m", "property": "band gap", "method": {"name": "HSE06, without phonons or spin–orbit coupling, but for the values that name the coupling", "program": "dft"}, "notes": ["The change that spin–orbit coupling makes to the gap is from HSE06 made self-consistent with it.", "Coordinates of k are in the reciprocal axes of the conventional cell."], "structure": {"cell": {"a": 8.804, "b": 5.468, "c": 8.98, "beta": 94.42}, "sites": [["Cs", "2a", 0, 0, 0], ["Ta", "2c", 0, 0, 0.5], ["As", "4i", 0.3646, 0, 0.6923], ["O", "4i", 0.218, 0, 0.5567], ["O", "4i", 0.3175, 0, 0.8638], ["O", "8j", 0.027, 0.2527, 0.3467]], "relaxed_in": "r²SCAN", "starting_structure": "a calculated one, made by putting other elements into a structure from the Materials Project or the Crystallography Open Database and relaxing it with the learned potential PET-OMat"}, "values": {"band_gap_eV": 4.91, "gap_type": "direct", "valence_top_at": "zone-boundary point k = (1, 0, −0.5)", "conduction_bottom_at": "zone-boundary point k = (1, 0, −0.5)", "least_direct_gap_eV": 4.91, "band_gap_with_spin_orbit_eV": 4.89, "least_direct_gap_with_spin_orbit_eV": 4.89}, "ground_state": {"method": "r²SCAN", "program": "dft", "energy_above_hull_meV_per_atom": 0, "band_gap_eV": 3.73, "band_gap_with_spin_orbit_eV": 3.7, "magnetic_order": "none"}, "notes_on_the_results": {"notes": ["The valence bands are as high at a point near k = (0.83, 0, −0.25), to within 0.01 eV."], "on_the_method": {"known_error": "In our tests on 35 oxides of early transition metals to which it gave over 4 eV, HSE06's gap was always wider than the measured one, mostly an edge of absorption, by 1.0 eV on average."}}, "run_times": {"this_property": ["HSE06 single point with band energies, 2 runs (12 atoms): 10 s (18 k-points, bands at 1 k-point) and 14 s (30 k-points, bands at 5 k-points) on 16 vCPUs (AMD EPYC).", "HSE06+SOC single point with band energies (12 atoms, 18 k-points, bands at 1 k-point): 48 s on 16 vCPUs (AMD EPYC).", "Together these used 19 vCPU-minutes."]}}